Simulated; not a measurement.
{"formula": "LaRh3Sb2", "space_group": "C2/m", "property": "Bader charges", "method": {"name": "r²SCAN, with Bader's analysis of the density", "program": "our DFT code", "known_error": "In our tests on over 100 crystals, our DFT code's and VASP's mean charges of an element differed by 0.01 e in the median, and by about 0.3 e at most, in perchlorates, where our DFT code's match a calculation with all the electrons."}, "notes": ["Sites are numbered by element in the order of the structure's list, and are given only where an element's atoms differ by 0.05 e or more.", "A Bader charge is not an oxidation state: in a salt it's usually smaller, and in an alloy it also counts how the atoms share the space.", "Our own script averages the atoms' charges, and gives any maximum of the density on a bond between two like atoms of a non-metal or metalloid to those atoms.", "Electrons between the atoms, as in an electride, count as an atom's unless the density has a maximum there.", "The values leave out spin–orbit coupling."], "structure": {"cell": {"a": 17.272, "b": 4.227, "c": 10.328, "beta": 106.42}, "sites": [["La", "2a", 0, 0, 0], ["La", "4i", 0.1621, 0, 0.7058], ["Rh", "2d", 0, 0.5, 0.5], ["Rh", "4i", 0.0467, 0, 0.334], ["Rh", "4i", 0.2164, 0, 0.3905], ["Rh", "4i", 0.3228, 0, 0.0422], ["Rh", "4i", 0.3792, 0, 0.7996], ["Sb", "4i", 0.1935, 0, 0.1245], ["Sb", "4i", 0.3597, 0, 0.5455], ["Sb", "4i", 0.4643, 0, 0.2256]], "relaxed_in": "r²SCAN", "starting_structure": "a calculated one from the Alexandria database"}, "values": {"mean_charges_e": {"La": 1.58, "Rh": -0.58, "Sb": 0.08}, "charges_of_unlike_sites_e": {"Rh1": -0.52, "Rh2": -0.5, "Rh3": -0.59, "Rh4": -0.68, "Rh5": -0.59, "Sb1": 0.08, "Sb2": 0.28, "Sb3": -0.11}, "mean_basin_volumes_Å3": {"La": 21.4, "Rh": 19.3, "Sb": 20.6}}, "ground_state": {"method": "r²SCAN", "program": "our DFT code", "energy_above_hull_meV_per_atom": 0, "magnetic_order": "none"}, "run_times": {"this_property": ["Our DFT code, r²SCAN single point with Bader charges (18 atoms, 288 k-points): 41 s on 16 vCPUs (AMD EPYC)."]}}